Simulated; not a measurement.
{"formula": "Sr3Mg2Au4", "space_group": "C2/m", "property": "optical response and colour of a metal", "method": {"name": "r²SCAN", "program": "dft", "known_error": "In our tests on 21 metals, its reflectance near 633 nm missed the measured one by 4 percentage points in the median, but by 19 to 28 in copper, TiN and AuAl₂, and in an earlier test by 38 in VN."}, "notes": ["The spectrum is that of independent particles, without local fields or spin–orbit coupling. The free electrons' damping isn't calculated, but taken as 0.1 eV. The transitions between bands are smeared by 0.1 eV, and their lifetimes, which would smooth peaks and dips, are left out.", "A reflectance is a flat surface's at normal incidence, and the colour is that of its mirror reflection in daylight. They and ε are means over polarisations. The film is free-standing and has that mean ε, and the sunlight is AM1.5G. The sphere is far smaller than the wavelength, and a value for a range is a mean over photon energy.", "r²SCAN puts the filled d bands of Au too high, so any transitions from them begin too low, in a true metal by some tenths of an eV.", "The lowest plasmon is taken as the first energy at which ε₁ rises through zero with an ε₂ under 2, or under 5 if that zero is sharp. The strongest peak of energy loss can lie far higher. Over 8 eV ε₁ often grazes zero, so the plasmon can be many eV wide, and another zero could have counted. Its energy hasn't been tested against measurement."], "values": {"unscreened_plasma_energy_of_free_electrons_eV": 3.99, "least_unscreened_plasma_energy_over_polarisations_eV": 3.43, "polarisation_of_plasmon_and_onset": "in the direction in which the crystal conducts best", "lowest_plasmon_eV": 8.15, "interband_onset_eV": null, "reflectance_percent": {"450 nm": 59, "550 nm": 68, "633 nm": 65, "650 nm": 65}, "permittivity_at_633_nm": {"ε1": -9.9, "ε2": 12}, "interband_ε2": {"0.5 eV": 66, "0.75 eV": 43, "1 eV": 25, "1.25 eV": 23, "1.5 eV": 19, "2 eV": 12, "3 eV": 3.7, "5 eV": 4.2}, "plasmonic_quality_−ε1/ε2_at_633_nm": 0.8, "colour_CIELAB": {"L*": 85, "a*": -5, "b*": 6, "C*": 8}, "sunlight_absorbed_by_an_opaque_piece_percent": 33, "daylight_through_a_10_nm_film_percent": 39, "width_of_hyperbolic_range_eV": 0.0, "absorption_of_a_small_sphere_in_water_um2_per_um3": {"400 to 700 nm": 38, "700 to 1350 nm": 5.9}, "mean_interband_ε2_from_800_to_2500_nm": 33}, "structure": {"cell": {"a": 12.34, "b": 4.52, "c": 9.294, "beta": 113.9}, "sites": [["Sr", "2a", 0, 0, 0], ["Sr", "4i", 0.3745, 0, 0.2963], ["Mg", "4i", 0.3203, 0, 0.6482], ["Au", "4i", 0.086, 0, 0.4234], ["Au", "4i", 0.286, 0, 0.9253]], "relaxed_in": "r²SCAN", "starting_structure": "a calculated one from the Alexandria database"}, "ground_state": {"method": "r²SCAN", "program": "dft", "energy_above_hull_meV_per_atom": 34, "magnetic_order": "none"}, "notes_on_the_results": {"notes": ["The free electrons' plasma energy is 3.99 eV (4.4 along b, 4.0 at 18° from a and 3.4 at 41° from c). The plasmon is given for light polarised in the direction in which the crystal conducts best. That polarisation's ε₁ first rises through zero at 4.35 eV, but with an ε₂ of 3.0 that is too damped to count as a plasmon. With such a loss a zero counts only if its width is under a fifth of its energy, and this one's width is 1.49 eV. The lowest zero that is sharp, or has little loss, is the plasmon at 8.15 eV.", "Up to 8 eV, the mean ε₂ of the transitions between bands has local peaks of 4.9 at 3.4 eV and 4.4 at 5.4 eV. For light polarised in the direction in which the crystal conducts best, the ε₂ of the transitions between bands is already over 1 at 0.3 eV, the lowest energy that is looked at, so no onset is given. A clear window, in which it stays under 1 just above the plasmon, is looked for only where the plasmon lies under 5 eV.", "At 633 nm, by axis, ε is −15 + 12i at 25° from a, −9.0 + 13i along b and −5.4 + 12i at 49° from c. Depending on the polarisation, the reflectance runs from 57 to 75%, a contrast of 18 points.", "Between 0.5 and 5 eV, a small sphere of it in water absorbs with its most prominent peak at 3.76 eV, where its cross-section for each volume is 89 μm² per μm³ and ε is −2.9 + 3.6i for the polarisation that absorbs most. The sphere's plasmon needs ε₁ near −3.5 and a small ε₂.", "From 4.78 eV to 5.72 eV, ε₁ is negative for one polarisation and positive for another, and that is the widest of several such stretches. But to count as hyperbolic it has to be larger in size than ε₂ in both, and no such range is 0.05 eV wide. Within that stretch it comes nearest at 5.50 eV, where ε is −0.83 + 4.3i at 26° from c and 0.91 + 5.0i at 49° from a."]}, "run_times": {"this_property": ["r²SCAN single point with independent-particle optics (9 atoms, 288 k-points, 146 bands, k·p interpolation between the k-points): 58 s on 16 vCPUs (AMD EPYC)."]}}